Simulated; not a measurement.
{"formula": "La2WO4(TeO3)2", "space_group": "C2/c", "property": "spin–orbit splittings at the band edges", "method": {"name": "r²SCAN with spin–orbit coupling", "program": "dft", "known_error": "In our tests on 11 semiconductors with no atom heavier than tellurium, r²SCAN's split-off energies were typically 5% under the measured ones (in Carrier and Wei, arXiv:cond-mat/0403409), while its gaps are usually too narrow, and its spin splittings have had only one test against measurement (Sakano et al., arXiv:1205.3005)."}, "notes": ["The bands, and so the gap, were made self-consistent with spin–orbit coupling, with no atom moved.", "The crystal has an inversion, which with time reversal keeps every level twofold, so no band's spins are split.", "Coordinates of k are in the reciprocal axes of the conventional cell.", "The remaining notes are on the crystal's structure and ground state.", "In a wide-gap oxide of Ti, V, Nb, Ta, Mo or W, the gap in r²SCAN is typically 0 to 15% below the measured edge of absorption, by our tests."], "structure": {"cell": {"a": 12.968, "b": 5.578, "c": 12.238, "beta": 90.01}, "sites": [["La", "8f", 0.0969, 0.2417, 0.4434], ["W", "4e", 0, 0.7093, 0.25], ["Te", "8f", 0.1922, 0.2522, 0.1436], ["O", "8f", 0.0091, 0.3975, 0.6072], ["O", "8f", 0.0831, 0.1236, 0.0608], ["O", "8f", 0.1037, 0.0848, 0.7732], ["O", "8f", 0.1224, 0.4112, 0.2583], ["O", "8f", 0.2228, 0.4761, 0.5548]], "relaxed_in": "r²SCAN", "starting_structure": "a guess, made by putting other elements into another crystal's structure, and relaxing or resizing it with learned potentials"}, "values": {"r²SCAN_gap_without_the_coupling_eV": 3.9, "r²SCAN_gap_with_the_coupling_eV": 3.86, "valence_top_at": "near k = (0.67, 0, −0.5)", "conduction_bottom_at": "zone-boundary point k = (0.5, 0.5, −0.5)", "valence_spin_splitting_meV": 0, "valence_spin_splitting_coefficient_α_eV_Å": 0, "conduction_spin_splitting_meV": 0, "conduction_spin_splitting_coefficient_α_eV_Å": 0}, "ground_state": {"method": "r²SCAN", "program": "dft", "energy_above_hull_meV_per_atom": 0, "magnetic_order": "none"}, "notes_on_the_results": {"notes": ["Without the coupling, neither edge is a threefold level that lies clear of the other bands, so no split-off energy is given."]}, "run_times": {"this_property": ["r²SCAN+SOC single point with band energies (30 atoms, 24 k-points, with a search for the band edges over many further k-points): 53 s on 16 vCPUs (Intel Xeon)."]}}